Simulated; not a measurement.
{"formula": "Ga1.875Dy0.125O3", "space_group": "C2/m", "property": "random alloy", "of": {"alloy": "(Ga1-xDyx)2O3", "x": 0.062}, "method": {"name": "r²SCAN on a special quasirandom cell of 120 atoms, at 0 K and without the entropy of mixing; the gap is HSE06's without spin–orbit coupling, self-consistent on one k-point, plus what a dense mesh adds in the end members, and with degenerate band edges averaged", "program": "Our DFT code, and icet 4.0 for the arrangement"}, "notes": ["Those differ slightly, which adds to the error of any difference between the runs, and can by itself fail a check.", "Real 4f levels can lie within the gap, and absorb light below it.", "In our tests two codes' mixing energies differed by up to 1.3 meV per atom, which here would be 0.06 eV in the interaction parameter.", "The cell holds only 3 Dy atoms, so it is a rough stand-in for a random alloy.", "The distances are means over each shared site's 4 or 6 nearest atoms.", "Dy could take 2 kinds of site, and which it prefers wasn't sought.", "Our list of phases has no other structure of this formula, so none was compared.", "Dy is calculated as trivalent, with its 4f electrons held in the core, so their moment and levels are left out. Its PAW file is pslibrary's, regenerated with an added f projector that was set by agreement with VASP.", "Holding 4f in the core leaves false steps in formation energy from one lanthanide to the next. In our tests against measurement, and relative to La₂O₃, the sesquioxides in plain r²SCAN are bound too weakly by 0.4 eV for each Pr, 0.25 for Nd and 0.1 for Sm, and too strongly by up to 0.1 for Tb to Er and 0.2 for Tm. Gd's and Lu's, with 4f in the valence, are 0.15 and 0.2 too weak on that scale. The steps are smaller in alloys. A frozen 4f shell overstates the lanthanides' contraction. In our r²SCAN tests against measured cells, insulators' volumes were typically 2% too large with Pr or Nd and 1 to 2% too small with Dy to Tm, against 0.5% too large with Y, La or Lu.", "Coordinates of k are in the reciprocal axes of the conventional cell."], "structure": {"cell": {"a": 12.283, "b": 3.065, "c": 5.905, "beta": 104.19}, "sites": [[{"Ga": 0.938, "Dy": 0.062}, "4i", 0.0932, 0, 0.296], [{"Ga": 0.938, "Dy": 0.062}, "4i", 0.3415, 0, 0.1854], ["O", "4i", 0.1665, 0, 0.6116], ["O", "4i", 0.173, 0, 0.0607], ["O", "4i", 0.4956, 0, 0.7543]], "relaxed_in": "r²SCAN", "starting_structure": "one between the relaxed Ga2O3 and Dy2O3, both begun in the structure of Ga2O3, which is a measured one from the Crystallography Open Database"}, "values": {"band_gap_eV": 4.14, "band_gap_with_spin_orbit_eV": null, "gap_type": "indirect", "valence_top_at": "near k = (1, 0.1, −0.5)", "conduction_bottom_at": "Γ", "least_direct_gap_eV": 4.31, "bowing_at_this_x_eV": null, "end_members_gaps_in_this_structure_eV": {"Ga2O3": 4.18}, "mixing_energy_meV_per_atom": 31.7, "interaction_parameter_eV_per_shared_site": 1.353, "formation_energy_eV_per_atom": -2.167, "density_g_per_cm3": 6.13, "volume_Å3_per_atom": 10.78, "volume_above_vegards_law_percent": 0.8, "mean_nearest_neighbour_distances_Å": {"Ga–O": 1.94, "Dy–O": 2.16}}, "ground_state": {"method": "r²SCAN", "program": "our DFT code", "energy_above_hull_meV_per_atom": 46}, "notes_on_the_results": {"notes": ["The gap with spin–orbit coupling isn't given, since our DFT code can't add it with the PAW data that hold the 4f electrons of Dy in the core.", "The bowing has no value, since the end members' structures differ too much. Taken as they stand, the gaps would give 2.86 eV.", "That figure is of the gap from near k = (1, 0.1, −0.5) to Γ, which is 4.18 eV in Ga2O3 and 6.27 in Dy2O3.", "In the form that it relaxes to, Dy2O3 has a gap of 5.75 eV.", "Dy2O3 relaxes far from this structure, into space group P-3m1, and the mixing energy and Vegard's law are taken from that form.", "Among measured and predicted phases the hull is of Ga2O3 (C2/m) and Dy3Ga5O12 (Ia-3d), and lies 14 meV per atom below those end members.", "Holding 4f in the core leaves false steps in volume: in our tests it was about 2% too large with Pr or Nd and 1 to 2% too small with Dy to Tm, against about 0.5% too large with La, Y or Lu. So the end members' difference in size, and the mixing energy that comes from it, can be far off where that difference is small.", "The structure is the supercell's average, in Ga2O3's symmetry, and the atoms lie up to 0.37 Å from its sites. A learned potential took the relaxation's first steps, and DFT finished it.", "The formation energy is relative to α-Ga, hcp Dy (taken without spin, though weak 5d moments would lower it by about 20 meV per atom) and O₂ molecules."], "on_the_method": {"known_error": "In our tests on crystals other than halides to which it gave 4 to 6 eV, HSE06 missed 14 measured band gaps by 0.4 eV on average, nearly always too narrow, and 28 edges of absorption by as much, either way."}}, "run_times": {"this_property": ["Our DFT code, r²SCAN single point, 7 runs: from 6 s (10 atoms, 96 k-points) to 21 s (10 atoms, 96 k-points, spin-polarised) on 4 vCPUs, summing to 84 s.", "Our DFT code, r²SCAN relaxation, 5 runs (10 atoms): from 7 s (48 k-points, 2 steps) to 25 s (96 k-points, 6 steps) on 4 vCPUs, summing to 92 s.", "Our DFT code, r²SCAN relaxation, 2 runs: 7 s (10 atoms, 288 k-points, 2 steps) and 1.7 min (120 atoms, 2×2×2 k-mesh, 6 steps) on 16 vCPUs (AMD EPYC).", "Our DFT code, r²SCAN single point with band energies, 5 runs: from 5 s (5 atoms, 196 k-points, bands at 16 k-points) to 35 s (10 atoms, 96 k-points, bands at 179 k-points) on 4 vCPUs, summing to 76 s.", "Our DFT code, r²SCAN single point with band energies (120 atoms, 1 k-point, bands at 8 k-points): 48 s on 16 vCPUs (AMD EPYC).", "The learned potential PET-OMat, first guess at the structure, which DFT may not use (10 atoms): 11 s on 4 vCPUs (AMD EPYC).", "The learned potential PET-OMat, relaxations of the shaken end members, with the choice of their supercell (120 atoms): 51 s on 4 vCPUs (AMD EPYC).", "Our DFT code, HSE06 single point with band energies, 2 runs (10 atoms, bands at 6 k-points): 18 s (72 k-points) and 20 s (12 k-points) on 16 vCPUs (AMD EPYC).", "Our DFT code, HSE06 single point with band energies, 2 runs (10 atoms, bands at 6 k-points): 75 s (45 k-points) and 95 s (12 k-points) on 16 vCPUs (AMD EPYC).", "icet and the learned potential PET-OMat, search for a special quasirandom structure, and its relaxation to start DFT from (120 atoms): 96 s on 4 vCPUs (AMD EPYC).", "Our DFT code, HSE06 single point with unfolded bands (120 atoms, 1 k-point, bands at 6 k-points): 47 min on 16 vCPUs (AMD EPYC).", "Together these used 15 vCPU-hours.", "Its runs, timed or not, include those on its pure end members."]}}